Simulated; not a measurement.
{"material": "P4/mmm TiAl(110) on P4/mmm MnIr(112)", "family": "joints between two conductors", "design": {"substrate": "MnIr", "film": "TiAl", "fit": 1}, "method": "One abrupt interface between two stoichiometric slabs in vacuum, at 0 K, with the film strained to the substrate. Indices are on the axes of each space group's standard setting. Each crystal was relaxed beforehand in r²SCAN+rVV10 in VASP. The learned potential PET-MAD ranked its faces and endings, and with D3 chose the arrangement, and but for magnetic metals and some other magnets set the film's thinning and inner displacements and each slab's far face, which DFT holds as they are. r²SCAN+rVV10 in our DFT code (PAW, 480 eV, dipole correction) relaxed up to 6 Å on each side of the interface, and the same atoms of each slab alone, for up to three pairs of endings. The values are those of the pair with the highest work of separation less the cost of its two cuts, which is the potential's less what the bare slabs gain in DFT.", "check_against_measurements": {"summary": "The works were compared with published values for 30 pairs. The 6 pairs of solid elements, whose values rest on estimated surface energies, were 0.27 J/m² off (root mean square), but the 24 of a metal on a carbide, nitride or boride, mostly measured as liquid drops and then raised by 28% (the median by which the solid metals' calculated surface energies exceed their liquids' measured surface tensions), were 1.3 J/m² too high on average, and their differences hardly beat predicting none (1.15 against 1.26 J/m²). The work functions of 41 faces, nearly all of elements, were 0.31 eV off, and 0.11 eV too low on average. Works between other compounds, and the distance, are unchecked. About a fifth of the library was added after this comparison: most of its magnets, ordered alloys and semimetals, every crystal of over 24 atoms, and those with Pr, Nd or a noble gas.", "properties": {"work of separation": {"bar": "missed, with an error in a change of 1.18 J/m², against a bar of 0.45 and 1.44 for predicting no change", "least_change_taken_as_resolved": "1.45 J/m²"}, "contact potential": {"bar": "missed, with an error in a change of 0.41 eV, against a bar of 0.30 and 0.82 for predicting no change", "least_change_taken_as_resolved": "0.45 eV"}}}, "warnings": ["r²SCAN often makes a magnetic metal's moments too large, as it may MnIr's.", "Nothing tests how far the two crystals would react in time, or whether this interface could be grown. Other faces, endings or oxygen contents can give very different values."], "substrate": {"formula": "MnIr", "space_group": "P4/mmm", "lattice_lengths_A": [2.728, 2.728, 3.598], "face": "(112)", "cells_in_the_ending": 1, "outer_planes_before_relaxing": "MnIr, MnIr at 1.3 Å, MnIr at 2.6 Å", "on_the_relaxed_bare_face": "each element's outermost atom lies at a depth of 0.0 Å for Mn and 0.2 Å for Ir", "bare_work_function_eV": 4.33}, "film": {"formula": "TiAl", "space_group": "P4/mmm", "lattice_lengths_A": [2.806, 2.806, 4.061], "face": "(110)", "cells_in_the_ending": 1, "outer_planes_before_relaxing": "TiAl, TiAl at 2.0 Å", "on_the_relaxed_bare_face": "each element's outermost atom lies at a depth of 0.0 Å for Al and 0.0 Å for Ti", "note": "The lattice lengths are the unstrained crystal's, and the bare levels the strained film's.", "bare_work_function_eV": 4.22}, "fit": "4 cells of TiAl(110) on 3 of MnIr(112), with [1-10] along [1-10], in 61.1 Å² and 102 atoms; the film is strained by −2.6% and −2.8% in the plane and +2.9% along its normal", "values": {"work_of_separation_J_per_m2": 4.23, "shortest_distance_across_A": 2.36, "contact_potential_eV": -0.11}, "standard_errors": {}, "definitions": {"work_of_separation_J_per_m2": "The energy to part the interface into two relaxed slabs, with the film still strained.", "shortest_distance_across_A": "The shortest distance between an atom of the substrate and one of the film.", "contact_potential_eV": "The film's work function less the substrate's, on the bare faces that join."}, "search": ["the learned potential PET-MAD, with D3's dispersion, relaxed 32 placings, and has a work of separation of 4.77 J/m² for this one", "MnIr ends, before relaxing and in one cell of its face, in MnIr, MnIr at 1.3 Å, MnIr at 2.6 Å", "TiAl ends, before relaxing and in one cell of its face, in TiAl, TiAl at 2.0 Å", "MnIr's (112) is (101) on the fcc-like axes that are often used for it", "TiAl's (110) is (100) on the fcc-like axes that are often used for it", "the potential has no spin, and was given V in place of Mn", "in the search, magnetic MnIr kept its bulk's structure throughout"], "other_endings": [], "bonding": "shortest distance across 2.36 Å (Al–Ir, the film's atom first); contacts within 1.17 times their covalent radii and 0.7 Å of both atoms' shortest: Al–Ir 4.9 per nm² at 2.36–2.48 Å, Al–Mn 4.9 per nm² at 2.44–2.61 Å, Ti–Ir 13.1 per nm² at 2.55–2.94 Å, Ti–Mn 13.1 per nm² at 2.75–3.07 Å", "magnetism": ["bulk MnIr is antiferromagnetic, with 3.4 µB on Mn, which came lowest from 6 collinear starts in VASP's r²SCAN before it was relaxed, by 252 meV for each magnetic atom; longer and non-collinear orders weren't tried, and the real crystal's may differ", "in our DFT code's spheres, which differ from VASP's, its magnetic atoms nearest the interface have 3.4 µB on Mn, against 4.0 µB on Mn at the bare face; inside the slab they have 3.3 to 3.4 µB on Mn", "MnIr's cells are counted as magnetic ones, and its slab's moments needn't cancel", "with spins started as in the bulk, the joined cell has 12.1 µB, and its parts 11.3"], "moments_of_the_structures_atoms_bohr_magnetons": [3.98, 0.01, -3.57, 0.04, 3.39, 0.01, -3.39, -0.02, 3.33, -0.02, -3.44, -0.02, 3.43, 0.01, -3.59, 0.05, 3.39, -0.01, 3.98, 0.0, -3.57, 0.03, 3.39, 0.0, -3.4, -0.02, 3.35, -0.01, -3.42, -0.02, 3.43, -0.0, -3.44, 0.06, 3.39, 0.02, 3.98, 0.01, -3.58, 0.04, 3.39, 0.01, -3.41, -0.01, 3.36, -0.02, -3.4, -0.02, 3.45, 0.02, -3.45, 0.12, 3.45, 0.01, -0.73, -0.0, -0.29, -0.0, 0.35, -0.0, -0.18, -0.0, -0.07, 0.01, -0.42, -0.02, 0.76, -0.03, 0.35, -0.02, -0.13, -0.01, 0.03, 0.01, -0.13, 0.01, -0.28, -0.01, 0.74, -0.03, 0.54, -0.02, 0.45, -0.01, -0.37, 0.01, -0.45, 0.01, -0.22, -0.01, 0.77, -0.0, 0.34, -0.0, -0.14, -0.0, 0.08, 0.0, -0.0, 0.01, -0.42, 0.02], "structure": {"cell_A": [[3.858, 0.0, 0.0], [0.0, 15.828, 0.0], [0.0, 0.0, 35.84]], "symbols": "Mn Ir Mn Ir Mn Ir Mn Ir Mn Ir Mn Ir Mn Ir Mn Ir Mn Ir Mn Ir Mn Ir Mn Ir Mn Ir Mn Ir Mn Ir Mn Ir Mn Ir Mn Ir Mn Ir Mn Ir Mn Ir Mn Ir Mn Ir Mn Ir Mn Ir Mn Ir Mn Ir Ti Al Ti Al Ti Al Ti Al Ti Al Ti Al Ti Al Ti Al Ti Al Ti Al Ti Al Ti Al Ti Al Ti Al Ti Al Ti Al Ti Al Ti Al Ti Al Ti Al Ti Al Ti Al Ti Al Ti Al", "substrate_atoms": 54, "positions_from_the_learned_potential_A": [[0.0, 4.54, 6.55], [0.0, 1.9, 6.55], [1.93, 0.68, 7.86], [1.93, 3.31, 7.86], [0.0, 2.09, 9.18], [0.0, 4.72, 9.18], [1.93, 3.5, 10.49], [1.93, 0.86, 10.49], [0.0, 4.91, 11.81], [0.0, 2.27, 11.81], [1.93, 1.04, 13.13], [1.93, 3.68, 13.13], [0.0, 2.45, 14.44], [0.0, 5.09, 14.44], [1.93, 3.86, 15.76], [1.93, 1.23, 15.76], [0.0, 0.0, 17.07], [0.0, 2.64, 17.07], [0.0, 9.82, 6.55], [0.0, 7.18, 6.55], [1.93, 5.95, 7.86], [1.93, 8.59, 7.86], [0.0, 7.36, 9.18], [0.0, 10.0, 9.18], [1.93, 8.77, 10.49], [1.93, 6.14, 10.49], [0.0, 10.18, 11.81], [0.0, 7.55, 11.81], [1.93, 6.32, 13.13], [1.93, 8.96, 13.13], [0.0, 7.73, 14.44], [0.0, 10.37, 14.44], [1.93, 9.14, 15.76], [1.93, 6.5, 15.76], [0.0, 5.28, 17.07], [0.0, 7.91, 17.07], [0.0, 15.09, 6.55], [0.0, 12.45, 6.55], [1.93, 11.23, 7.86], [1.93, 13.86, 7.86], [0.0, 12.64, 9.18], [0.0, 15.28, 9.18], [1.93, 14.05, 10.49], [1.93, 11.41, 10.49], [0.0, 15.46, 11.81], [0.0, 12.82, 11.81], [1.93, 11.59, 13.13], [1.93, 14.23, 13.13], [0.0, 13.01, 14.44], [0.0, 15.64, 14.44], [1.93, 14.42, 15.76], [1.93, 11.78, 15.76], [0.0, 10.55, 17.07], [0.0, 13.19, 17.07], [3.86, 5.97, 29.29], [1.93, 3.99, 29.29], [1.93, 5.97, 27.27], [0.0, 3.99, 27.3], [0.0, 5.97, 25.23], [1.93, 3.99, 25.24], [1.93, 5.96, 23.21], [3.86, 4.0, 23.2], [3.86, 5.9, 21.14], [1.93, 3.96, 21.09], [1.93, 6.23, 18.71], [3.86, 3.92, 19.22], [3.86, 2.01, 29.29], [1.93, 0.03, 29.29], [1.93, 2.01, 27.27], [0.0, 0.03, 27.3], [0.0, 2.01, 25.23], [1.93, 0.03, 25.24], [1.93, 2.03, 23.26], [3.86, 0.04, 23.22], [3.86, 2.05, 21.24], [1.93, 0.04, 21.23], [1.93, 1.77, 18.62], [3.85, 0.03, 19.5], [3.86, 13.88, 29.29], [1.93, 11.9, 29.29], [1.93, 13.88, 27.27], [0.0, 11.9, 27.3], [0.0, 13.88, 25.23], [1.93, 11.9, 25.24], [1.93, 13.87, 23.25], [3.86, 11.89, 23.21], [3.86, 13.85, 21.25], [1.93, 11.93, 21.1], [1.92, 14.04, 18.76], [3.86, 11.94, 19.24], [3.86, 9.92, 29.29], [1.93, 7.94, 29.29], [1.93, 9.92, 27.27], [0.0, 7.95, 27.3], [0.0, 9.93, 25.23], [1.93, 7.95, 25.24], [1.93, 9.93, 23.22], [3.86, 7.94, 23.18], [3.86, 9.98, 21.17], [1.93, 7.94, 21.19], [1.93, 9.77, 18.83], [3.86, 7.97, 19.44]], "relaxed_positions_A": [[0.0, 4.54, 6.55], [0.0, 1.9, 6.55], [1.93, 0.68, 7.86], [1.93, 3.31, 7.86], [0.0, 2.09, 9.18], [0.0, 4.72, 9.18], [1.93, 3.5, 10.49], [1.93, 0.86, 10.49], [0.0, 4.91, 11.81], [0.0, 2.27, 11.81], [1.93, 1.04, 13.13], [1.93, 3.68, 13.12], [0.0, 2.45, 14.45], [0.0, 5.09, 14.42], [1.93, 3.88, 15.79], [1.93, 1.23, 15.81], [0.0, -0.04, 16.99], [-0.0, 2.64, 17.12], [0.0, 9.82, 6.55], [0.0, 7.18, 6.55], [1.93, 5.95, 7.86], [1.93, 8.59, 7.86], [0.0, 7.36, 9.18], [0.0, 10.0, 9.18], [1.93, 8.77, 10.49], [1.93, 6.14, 10.49], [0.0, 10.18, 11.81], [0.0, 7.55, 11.81], [1.93, 6.31, 13.13], [1.93, 8.96, 13.13], [0.0, 7.72, 14.44], [0.0, 10.34, 14.43], [1.93, 9.13, 15.79], [1.93, 6.51, 15.83], [0.0, 5.28, 16.95], [0.0, 7.89, 17.1], [0.0, 15.09, 6.55], [0.0, 12.45, 6.55], [1.93, 11.23, 7.86], [1.93, 13.86, 7.86], [0.0, 12.64, 9.18], [0.0, 15.28, 9.18], [1.93, 14.05, 10.49], [1.93, 11.41, 10.49], [0.0, 15.46, 11.81], [0.0, 12.82, 11.81], [1.93, 11.6, 13.16], [1.93, 14.23, 13.13], [-0.0, 12.99, 14.46], [0.0, 15.63, 14.43], [1.93, 14.39, 15.77], [1.93, 11.76, 15.82], [0.0, 10.52, 16.98], [0.0, 13.19, 17.14], [3.85, 5.97, 29.32], [1.93, 3.99, 29.32], [1.93, 5.97, 27.3], [-0.0, 3.99, 27.33], [-0.0, 5.97, 25.27], [1.93, 3.99, 25.27], [1.93, 5.95, 23.24], [3.86, 3.99, 23.22], [3.86, 5.91, 21.18], [1.93, 3.99, 21.1], [1.93, 6.29, 18.63], [3.86, 4.02, 19.18], [3.85, 2.02, 29.32], [1.93, 0.04, 29.32], [1.93, 2.01, 27.3], [-0.0, 0.04, 27.33], [-0.0, 2.02, 25.27], [1.93, 0.04, 25.27], [1.93, 2.03, 23.24], [3.86, 0.05, 23.21], [3.86, 2.05, 21.19], [1.93, 0.05, 21.18], [1.93, 1.77, 18.55], [3.86, 0.0, 19.43], [3.85, 13.89, 29.32], [1.93, 11.91, 29.32], [1.93, 13.89, 27.3], [-0.0, 11.91, 27.33], [-0.0, 13.89, 25.27], [1.93, 11.91, 25.27], [1.93, 13.87, 23.24], [3.86, 11.9, 23.23], [3.86, 13.85, 21.21], [1.93, 11.91, 21.1], [1.93, 13.98, 18.71], [3.86, 11.87, 19.22], [3.85, 9.93, 29.32], [1.93, 7.95, 29.32], [1.93, 9.93, 27.3], [-0.0, 7.95, 27.33], [-0.0, 9.93, 25.27], [1.93, 7.95, 25.27], [1.93, 9.95, 23.25], [3.86, 7.95, 23.2], [3.86, 9.98, 21.21], [1.93, 7.94, 21.21], [1.93, 9.73, 18.79], [3.86, 7.98, 19.46]], "largest_force_eV_per_A": 0.045}, "run_times": ["structure search with the learned potential PET-MAD and D3 (102 atoms): 97 s on 16 vCPUs (Intel Xeon).", "r²SCAN+rVV10 relaxation of a slab in our DFT code, 3 runs (48 to 102 atoms): 37 to 3,290 s each on 16 vCPUs (AMD EPYC, Intel Xeon).", "r²SCAN+rVV10 single point of a slab in our DFT code, 3 runs (48 to 102 atoms): 31 to 1,327 s each on 16 vCPUs (AMD EPYC, Intel Xeon)."]}